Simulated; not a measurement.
{"formula": "Y6As2TeSe3", "space_group": "C2/m", "property": "relaxed structure and formation energy", "method": {"name": "r²SCAN+rVV10", "program": "dft"}, "notes": ["A learned potential took the relaxation's first steps, and DFT finished it. No distortion of lower symmetry was looked for, except any that an order of spins or orbitals brings, so the crystal may be unstable against one.", "The values with spin–orbit coupling rest on a further run, with no atom moved. All the others leave it out.", "The hull is built from a list of measured and predicted phases of these elements, in the same method. Most of those were relaxed by a learned potential and then loosely by DFT, which in a few left the potential's cell as it was.", "In our tests the cohesive energies of 22 transition metals missed by 0.4 eV per atom on average, and a compound carries its elements' errors in proportion.", "The states at the Fermi level are averaged over about 0.1 eV.", "A label such as Y1 counts that element's sites, in the structure's order.", "Our list of phases has no other structure of this formula, so none was compared."], "values": {"formation_energy_eV_per_atom": -1.929, "energy_above_hull_meV_per_atom": 26, "cohesive_energy_eV_per_atom": 5.49, "band_gap_eV": 0.0, "states_at_fermi_level_per_eV_per_atom": 0.32, "unenhanced_sommerfeld_coefficient_mJ_per_K2_per_mol_of_atoms": 0.76, "density_g_per_cm3": 5.84, "volume_Å3_per_atom": 24.84, "magnetic_order": "none", "formation_energy_with_spin_orbit_eV_per_atom": -1.926, "band_gap_with_spin_orbit_eV": 0.0, "states_at_fermi_level_with_spin_orbit_per_eV_per_atom": 0.33, "dimensions_of_bonding": 3, "is_polar": false, "nearest_neighbours_Å": {"Y–Se": 2.81, "Y–As": 2.82, "Y–Te": 3.03}, "neighbours": {"Y1": "3 As (1 at 2.84 and 2 at 2.87 Å) and 3 Se at 2.99 Å [YAs₃Se₃ octahedron]", "Y2": "2 As at 2.84 Å, 3 Se (1 at 2.86 and 2 at 2.99 Å) and 1 Te at 3.06 Å [YAs₂Se₃Te octahedron, angles 84 to 94°]", "Y3": "3 Se (2 at 2.81 and 1 at 2.96 Å), 1 As at 2.82 Å and 2 Te at 3.03 Å [YSe₃AsTe₂ octahedron, angles 85 to 94°]", "As": "6 Y (1 at 2.82, 3 at 2.84 and 2 at 2.87 Å)", "Te": "6 Y (4 at 3.03 and 2 at 3.06 Å)", "Se1": "6 Y (4 at 2.81 and 2 at 2.99 Å)", "Se2": "6 Y (1 at 2.86, 1 at 2.96 and 4 at 2.99 Å)"}, "shortest_distances_of_other_pairs_Å": {"Y–Y": 3.82}, "lowest_mixture_of_other_formulas": [{"formula": "Y2AsSe", "space_group": "I4_1/amd", "share_of_atoms": 0.667, "formation_energy_eV_per_atom": -2.007, "structure_is_by_analogy": true}, {"formula": "Y2TeSe", "space_group": "P6_3/mmc", "share_of_atoms": 0.333, "formation_energy_eV_per_atom": -1.85, "structure_is_by_analogy": true}], "energy_above_that_mixture_meV_per_atom": 26}, "structure": {"cell": {"a": 17.964, "b": 4.119, "c": 8.264, "beta": 102.87}, "sites": [["Y", "4i", 0.1706, 0, 0.5772], ["Y", "4i", 0.1747, 0, 0.1011], ["Y", "4i", 0.4937, 0, 0.728], ["As", "4i", 0.3327, 0, 0.6656], ["Te", "2a", 0, 0, 0], ["Se", "2c", 0, 0, 0.5], ["Se", "4i", 0.3379, 0, 0.1659]], "relaxed_in": "r²SCAN+rVV10", "before_relaxation": {"source": "a calculated one from the Alexandria database", "space_group": "C2/m", "cell": {"a": 18.08, "b": 4.141, "c": 8.321, "beta": 102.79}, "sites": [["Y", "4i", 0.1704, 0, 0.5771], ["Y", "4i", 0.1753, 0, 0.1025], ["Y", "4i", 0.4932, 0, 0.7266], ["As", "4i", 0.3325, 0, 0.6654], ["Te", "2a", 0, 0, 0], ["Se", "2c", 0, 0, 0.5], ["Se", "4i", 0.3382, 0, 0.165]]}}, "notes_on_the_results": {"notes": ["Through its 3 As and 3 Se, Y1 shares edges with 12 Y, and corners with 6 Y (Y–As/Se–Y 173 to 180°). Through its 2 As, 1 Te and 3 Se, Y2 shares edges with 12 Y, and corners with 6 Y (Y–As/Se/Te–Y 173 to 180°). Through its 1 As, 2 Te and 3 Se, Y3 shares edges with 12 Y, and corners with 6 Y (Y–Se/As/Te–Y 174 to 180°).", "The formation energy is relative to hcp Y (ferromagnetic in r²SCAN+rVV10, unlike the real metal; the moments lower that metal by about 40 meV per Y atom), grey As, trigonal Te and trigonal Se.", "No lower state came from starting with parallel spins."], "on_the_method": {"known_error": "On compounds with a large volume per atom in our tests, it missed measured formation enthalpies by 0.06 eV per atom and volumes by 1.7% on average. Its competing phases and elements may have used any of our builds. Put on one zero, their energies agreed within 0.13 meV per atom in nine of ten, but about one magnetic run in fifty ended in another state."}}, "run_times": {"relaxation_and_ground_state": ["The learned potential PET-MAD, first guess at the structure, which DFT may not use (12 atoms): 12 s on 4 vCPUs (AMD EPYC).", "r²SCAN+rVV10 single point (12 atoms, 36 k-points, spin-polarised): 17 s on 4 vCPUs (AMD EPYC).", "r²SCAN+rVV10 single point, 4 runs (12 atoms): from 9 s (120 k-points, light settings) to 14 s (288 k-points) on 16 vCPUs (AMD EPYC), summing to 46 s.", "r²SCAN+rVV10 relaxation, 2 runs (12 atoms): 14 s (150 k-points, 5 steps) and 23 s (288 k-points, 4 steps) on 16 vCPUs (AMD EPYC).", "r²SCAN+rVV10 single point with band energies (12 atoms, 160 k-points, bands at 225 k-points): 19 s on 16 vCPUs (AMD EPYC).", "r²SCAN+rVV10 single point with density of states (12 atoms, 80 k-points, 640-point k-mesh for the density of states): 16 s on 16 vCPUs (AMD EPYC).", "r²SCAN+rVV10+SOC single point with density of states (12 atoms, 80 k-points, 640-point k-mesh for the density of states): 63 s on 16 vCPUs (AMD EPYC).", "Together these used 50 vCPU-minutes."]}}